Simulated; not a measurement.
{"formula": "Y6Ge2PTe3", "space_group": "C2/m", "property": "orbital make-up of the electronic states", "method": {"name": "r²SCAN+rVV10, with Löwdin's projections of the states", "program": "our DFT code", "known_error": "In our tests on 61 crystals, our DFT code and VASP agreed within 0.05 eV on a centre and 1 point on a share nine times in ten, but another choice of orbitals often changes a share by 10 to 60% of itself, and typically moves a centre by 0.1 eV, or by 0.3 for an early metal's d and 0.7 for a metal's p."}, "notes": ["Our DFT code projects the states on free atoms' orbitals, made orthogonal by Löwdin's method, and our own script averages over energy, so counts and shares are approximate.", "A shell's centre is the mean energy of the middle 80% of its filled states, over all its element's atoms, and its marks are the means around their 10% and 90% points. Its count includes its share of the bonds, so a formally empty shell has one too.", "Energies are from the Fermi level, and states are counted down to −17 eV. A shell may have gaps between its marks, so its centre is a mean and needn't be a level. Weight in a distant band can pull a mark far out, and the centre too.", "Densities of states are of both spins, and are converged to about 5%, except beside narrow peaks and in dips. Those at the Fermi level are averaged over about 0.1 eV, so beside a steep edge they take in its tail.", "The rest of the states lies in shells that aren't named, such as most elements' outer s, or in no orbital, as between the atoms. Most metals' empty p shells aren't projected on, so their neighbours' counts and shares take in part of that weight.", "The d shell of Y is wide enough to take in part of the neighbours' states, so its weight in the filled states and at the Fermi level can be too high.", "These states are calculated without spin–orbit coupling, which would split Te 5p."], "values": {"filled_shells": {"Y 4d": {"electrons_per_atom": 2.0, "centre_eV": null, "lower_mark_eV": null, "upper_mark_eV": -0.9}, "Ge 4s": {"electrons_per_atom": 1.4, "centre_eV": -8.23, "lower_mark_eV": -8.6, "upper_mark_eV": -7.3}, "Ge 4p": {"electrons_per_atom": 3.3, "centre_eV": -1.77, "lower_mark_eV": -3.3, "upper_mark_eV": -1.1}, "P 3p": {"electrons_per_atom": 4.0, "centre_eV": -3.19, "lower_mark_eV": -4.4, "upper_mark_eV": -2.3}, "Te 5s": {"electrons_per_atom": 1.6, "centre_eV": -12.2, "lower_mark_eV": -12.6, "upper_mark_eV": -11.6}, "Te 5p": {"electrons_per_atom": 4.6, "centre_eV": -3.84, "lower_mark_eV": -5.0, "upper_mark_eV": -2.4}}, "states_at_the_fermi_level_per_eV_per_atom": 0.2, "mean_states_per_eV_per_atom_in_ranges_from_the_fermi_level": {"−1.5 to 0 eV": 0.33, "−0.3 to 0 eV": 0.17, "0 to 0.3 eV": 0.29, "0 to 1.5 eV": 0.4}, "shares_at_the_fermi_level_percent": {"Y 4d": 81, "Ge 4p": 6, "Te 5p": 6, "P 3p": 1, "the rest": 5}, "states_at_the_fermi_level_per_eV_per_atom_of_its_element": {"Y 4d": 0.32, "Ge 4s": 0.001, "Ge 4p": 0.077, "P 3p": 0.036, "Te 5s": 0.001, "Te 5p": 0.048}}, "structure": {"cell": {"a": 18.573, "b": 4.196, "c": 8.541, "beta": 104.77}, "sites": [["Y", "4i", 0.1588, 0, 0.0996], ["Y", "4i", 0.1732, 0, 0.5658], ["Y", "4i", 0.4925, 0, 0.7698], ["Ge", "4i", 0.3342, 0, 0.6689], ["P", "2a", 0, 0, 0], ["Te", "2c", 0, 0, 0.5], ["Te", "4i", 0.334, 0, 0.1663]], "relaxed_in": "r²SCAN+rVV10", "starting_structure": "a calculated one from the Alexandria database"}, "ground_state": {"method": "r²SCAN+rVV10", "program": "our DFT code", "energy_above_hull_meV_per_atom": 1, "magnetic_order": "none"}, "notes_on_the_results": {"notes": ["Part of Y 4d lies far down, among the s bands, which pull its lower mark down to −8.4 eV, and can pull its centre too, which comes out at −3.01 eV, so neither is given as a value.", "Within 1.5 eV of the Fermi level the density of states, per eV and atom and averaged over about 0.1 eV, is highest (1.02) at the lower end of that range. Within 1.5 eV of the Fermi level it is lowest (0.086) at −0.55 eV."]}, "run_times": {"this_property": ["Our DFT code, r²SCAN+rVV10 single point with density of states (12 atoms, 405 k-points, 2,048-point k-mesh for the density of states): 91 s on 16 vCPUs (AMD EPYC)."]}}